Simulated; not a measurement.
{"defect": "a vacancy of O", "place": "4.2 Å into the amorphous Al₂O₃ from interface 2, the lower (110) face of In₀.₅Ga₀.₅As under Al₂O₃", "stack": "Al₂O₃ on In₀.₅Ga₀.₅As(110)", "series": ["the O vacancy in a stack of Al₂O₃ on In₀.₅Ga₀.₅As(110), by its depth at interface 2, the lower (110) face of In₀.₅Ga₀.₅As under Al₂O₃"], "model": "The clean cell has 262 atoms and is 11.8 × 12.5 Å in the plane. It repeats 18 Å of In₀.₅Ga₀.₅As and 12 Å of amorphous Al₂O₃, with no vacuum. The cell is a periodic stack of 18 Å of In₀.₅Ga₀.₅As(110), at its own r²SCAN lattice in the plane, and 12 Å of amorphous Al₂O₃, of about 3.2 g/cm³. The alloy is ordered, with In and Ga in alternate (110) planes, and Ga in the outer ones. The channel's two faces have 8 Ga–O, 4 As–Al, 2 Ga–H and 2 As–H bonds. The film has just enough oxygen to close every shell. The learned potentials NEP89 and PET-MAD melted the film and cooled it over about 110 ps, with restraints that kept the faces' chosen bonds, the layers and a small dipole, and kept it from crystallising. It was chosen from several such quenches for a clean gap and a weak field in the channel, in r²SCAN. r²SCAN made and undid 12 defects in it, to let it settle, and relaxed its atoms and its period. A real interface has many local structures, and this is only one model. Its faces' As was allowed to bond to the film's metal but not to O, which sets a large dipole. Six As and two Ga atoms there are threefold. In HSE06 the film's bands, and probably its defects' levels with them, lie 1.5 eV lower against the channel than on a cation-terminated (001) face, and the barrier for electrons is 1.2 eV in place of 2.8. Measured barriers are nearer the latter.", "method": "Plane-wave PAW DFT in our DFT code, with waves that fade out about a cutoff of 510 eV and end at 561, the one k-point (¼, ¼, ¼) and 0.01 eV of Gaussian smearing. The meta-GGA r²SCAN and the screened hybrid HSE06 each relaxed all the atoms, at a fixed lattice. The learned potential PET-MAD, which knows no charge, relaxed 52 starts near this site and proposed 21 forms. Rough neutral single points, and then the relaxed states' orbitals, suggested which charges could be stable with the Fermi level between about -1.6 and 1.9 eV on HSE06's scale below. No charge past ±4 was tried, nor past ±2 in a cell that differs from the clean one only by an O atom or an added H. r²SCAN relaxed the likeliest forms, and some that were built by rule, with the charge +2, +1 or 0. In each charge that it held, it also relaxed any new form among the lowest two that another learned potential found from those forms and 32 or more distortions. That search had two rounds, whose starts and forms are counted together, repeats included. The second had more and other distortions, and handed up to twice as many forms to r²SCAN. HSE06 relaxed the lowest of them and further starts, with the charge +2, +1 or 0. Each charge's lowest state was then solved again, in every functional, with a free spin and a search for lower electronic states. A charge counts only if it stays at the defect. Its periodic images are removed by this study's own solution of Komsa and Pasquarello's model, with a Gaussian charge and a fitted dipole between layers of calculated permittivity, lined up at the far atoms. As a check, HSE06 relaxed each state again in a cell of twice the area, without that search. A layer's band edges are calculated apart, in the same functional on a k-mesh, and lined up by the potential at its inner atoms. They are the bulk material's, and lack a thin layer's confinement, though a monolayer's are those of the lone sheet. A crystal's have r²SCAN's shift from spin–orbit coupling, which nothing else has, and a glass's lie in the tails of its bands. No energy has vibrations or temperature.", "known_errors": "Against 10 measured levels of dangling bonds at Si and SiC under SiO₂, HSE06 was 0.58 eV off on average (28% of the gap). That failed our check, as it did no better between like cases than predicting no change. On Si its +1/0 levels were on average 0.31 eV too low (28%), and its 0/−1 levels 0.13 eV too high (12%). On SiC those of a C adatom over a second-layer C, which may not be the measured centre, were 2.01 eV too high (62%). Against 46 measured levels of main-group defects in bulk crystals, placed in the middle of such stacks' channels, HSE06 gave a value for 43, and was 0.13 eV off on average (7% of the gap). That missed our marks, but beat predicting no change between like cases. Against 24 measured levels of transition metals placed likewise, HSE06 was 0.18 eV off on average (13% of the gap). That passed our check. Against 9 measured levels in insulators, which are less surely assigned, HSE06 gave a value for 7, and was 0.54 eV off on average (8% of the insulator's calculated gap), mostly too low. That missed our marks, but beat predicting no change between like cases. Against 36 measured valence offsets at insulators, HSE06 was 0.73 eV off on average (36% of their size), mostly too low. That missed our marks, but beat predicting no change between like cases. HSE06's isotropic hyperfine couplings were a median of 22% from 9 measured ones. That missed our marks, but beat predicting no change between like cases. This stack's HSE06 barrier for holes from In₀.₅Ga₀.₅As into amorphous Al₂O₃, as a mean over its interfaces, is 1.04 eV (39%) over one laboratory's measurement. This stack's HSE06 barrier for electrons from the valence edge of In₀.₅Ga₀.₅As into amorphous Al₂O₃, as a mean over its interfaces, is 1.63 eV (48%) under the median of 2 laboratories' measurements. A 4×4 k-mesh moved r²SCAN's formation energies of seven defects by up to 0.03 eV (about 1%) in a stack on Si that is 12 Å wide, and a Si vacancy's by 0.18 eV (about 5%) in one of 11 Å. The search for forms had one round unless the method says two, and it can miss a lower one, above all in a glass. After one round, a harder search put some charge over 0.1 eV lower in r²SCAN in 18 of 70 random defects, by 0.55 eV on average (19% of those formation energies) and up to 1.3. After two, a third round did so in 8 of 50 others, by 0.47 eV on average (23% of those formation energies) and up to 1.0. A state with fewer than two unpaired electrons had our DFT code's light search for lower electronic states, and its standard one lowered none of 180 such states. In 139 defects, VASP's r²SCAN levels on the same structures differed by 0.02 eV on average (0.8% of the first layer's HSE06 gap).", "notes": ["In charge +2 and +1 the atoms ended in different forms in HSE06 and r²SCAN, so part of their difference is one of structure.", "In HSE06's charge +2 the stack has rebonded well beyond the defect, and an atom over 5 Å away has moved by over 1 Å. Its energy and levels include that rearrangement.", "No vacancy was annealed. An ionic glass can close up around an ionised one, so charge +2 may reach lower forms, which would raise its levels. In two bulk cells of amorphous IGZO, anneals gained 0.5 to 0.9 eV, though much of that may have been the glass's own ageing.", "The defect may have further levels in its own layer's wider gap, since a charge whose orbital lies in the bands of In₀.₅Ga₀.₅As can't be kept on it here.", "At a level outside the gap of In₀.₅Ga₀.₅As, one of the two charges would in time give its carrier to those bands. It stays at the defect here, since this thin cell's gap is wider or its own atoms hold it."], "conventions": "Edges, levels and orbitals count from each functional's own valence edge of In₀.₅Ga₀.₅As, where that layer comes nearest to the defect. A formation energy has the Fermi level there, and exchanges atoms with O₂ molecules. Atoms keep their numbers in the clean stack. The near atoms' places count from the defect's centre, with z across the layers. Each is at its periodic image nearest that, so a bond may cross the cell's edge. An IAO charge is an atom's charge in our DFT code's intrinsic atomic orbitals. A distortion includes any shift of whole layers against each other, which so small a cell can exaggerate.", "the_site_in_the_clean_stack_in_HSE06": {"atoms": [{"atom": "O174", "bonds_angstrom": ["Al 1.772", "Al 1.787", "Al 1.822"], "bond_angles_degrees": [99.4, 124.3, 128.5], "iao_charge": -0.91}], "distances_between_its_neighbours_angstrom": [2.75, 3.15, 3.24]}, "band_edges_eV": {"HSE06": {"In₀.₅Ga₀.₅As": {"valence": 0.0, "conduction": 0.52}, "amorphous Al₂O₃": {"valence": -3.5, "conduction": 1.94}}, "HISS": {"In₀.₅Ga₀.₅As": {"valence": 0.0, "conduction": 0.84}, "amorphous Al₂O₃": {"valence": -4.06, "conduction": 2.45}}, "TASK": {"In₀.₅Ga₀.₅As": {"valence": 0.0, "conduction": 0.83}, "amorphous Al₂O₃": {"valence": -3.1, "conduction": 3.02}}, "r²SCAN": {"In₀.₅Ga₀.₅As": {"valence": 0.0, "conduction": 0.19}, "amorphous Al₂O₃": {"valence": -2.85, "conduction": 1.52}}, "G₀W₀ from HSE06, in the bulk crystal, on HSE06's scale, with no like correction to the defect's levels": {"known_error": "G₀W₀'s edges aren't shown to be better than the hybrids'. It has no vertex terms or vibrations, its gap of Si is 1.41 eV, or 26% over the 1.12 measured at room temperature, and a start from r²SCAN made seven crystals' gaps 6 to 15% narrower.", "In₀.₅Ga₀.₅As": {"valence": -0.53, "conduction": 0.14}}}, "lowest held charges as the Fermi level rises through the gap of In₀.₅Ga₀.₅As": {"HSE06": ["+2"], "HISS": ["+2", "0"], "TASK": ["+2", "0"], "r²SCAN": ["+2"]}, "charge_transition_levels": [{"charges": "+2/+1", "eV": {"HSE06": 0.88, "HISS": 1.17, "TASK": 1.16, "r²SCAN": 0.66}, "against In₀.₅Ga₀.₅As": {"over the conduction edge": ["HSE06", "HISS", "TASK", "r²SCAN"]}, "in_HSE06": {"both_charges_can_be_the_lowest": false, "mass_weighted_distortion_angstrom_root_u": 19.8, "that without the shift of the whole In₀.₅Ga₀.₅As against the rest": 15.8, "note": "The two charges differ in their bonds, so the distortion and any relaxation energy include that rebonding, which may have a barrier.", "from the edges of In₀.₅Ga₀.₅As, eV": {"over_valence": 0.88, "under_conduction": -0.36}, "from the edges of amorphous Al₂O₃, eV": {"over_valence": 4.38, "under_conduction": 1.06}, "eV in a cell of twice the area": 0.86}}, {"charges": "+2/0", "eV": {"HSE06": 0.65, "HISS": 0.8, "TASK": 0.66, "r²SCAN": 0.48}, "against In₀.₅Ga₀.₅As": {"over the conduction edge": ["HSE06", "r²SCAN"], "in the gap": ["HISS", "TASK"]}, "in_HSE06": {"both_charges_can_be_the_lowest": true, "mass_weighted_distortion_angstrom_root_u": 19.5, "that without the shift of the whole In₀.₅Ga₀.₅As against the rest": 16.8, "note": "The two charges differ in their bonds, so the distortion and any relaxation energy include that rebonding, which may have a barrier.", "from the edges of In₀.₅Ga₀.₅As, eV": {"over_valence": 0.65, "under_conduction": -0.13}, "from the edges of amorphous Al₂O₃, eV": {"over_valence": 4.15, "under_conduction": 1.29}, "eV in a cell of twice the area": 0.58}}, {"charges": "+1/0", "eV": {"HSE06": 0.42, "HISS": 0.43, "TASK": 0.16, "r²SCAN": 0.3}, "against In₀.₅Ga₀.₅As": {"in the gap": ["HSE06", "HISS", "TASK"], "over the conduction edge": ["r²SCAN"]}, "in_HSE06": {"both_charges_can_be_the_lowest": false, "mass_weighted_distortion_angstrom_root_u": 20.4, "that without the shift of the whole In₀.₅Ga₀.₅As against the rest": 17.8, "note": "The two charges differ in their bonds, so the distortion and any relaxation energy include that rebonding, which may have a barrier.", "from the edges of In₀.₅Ga₀.₅As, eV": {"over_valence": 0.42, "under_conduction": 0.1}, "from the edges of amorphous Al₂O₃, eV": {"over_valence": 3.91, "under_conduction": 1.52}, "eV in a cell of twice the area": 0.29}}], "U = E(q+1) + E(q−1) − 2E(q), in eV, by q": {"+1": {"HSE06": -0.46, "HISS": -0.74, "TASK": -1.0, "r²SCAN": -0.36}}, "charge_states": [{"charge": "+2", "formation_energy_eV": {"HSE06": 5.17, "HISS": 5.35, "r²SCAN": 5.81}, "in_HSE06": {"net_spin_moment_mu_B": 0, "atoms": [{"atom": "Al218", "bonds_angstrom": {"O261": 1.801, "O178": 1.833, "O220": 1.868, "As1": 2.455}, "bond_angles_degrees": [98.4, 99.1, 106.7, 110.5, 117.7, 124.5], "iao_charge": 1.16, "iao_charge_in_the_clean_stack": 1.34}, {"atom": "Al247", "bonds_angstrom": {"O169": 1.797, "O190": 1.799, "O224": 1.81, "O159": 1.817}, "bond_angles_degrees": [91.0, 95.0, 100.8, 106.1, 119.5, 146.6], "iao_charge": 1.39, "iao_charge_in_the_clean_stack": 1.34}, {"atom": "Al144", "bonds_angstrom": {"O164": 1.683, "O171": 1.769, "O224": 1.783, "O236": 1.801}, "bond_angles_degrees": [85.7, 102.8, 105.4, 115.5, 121.6, 126.2], "iao_charge": 1.34, "iao_charge_in_the_clean_stack": 1.32}, {"atom": "Al127", "bonds_angstrom": {"O248": 1.798, "O229": 1.818, "O150": 1.819, "O239": 1.831}, "bond_angles_degrees": [90.2, 100.1, 103.2, 105.1, 112.0, 141.8], "iao_charge": 1.34, "iao_charge_in_the_clean_stack": 1.31}, {"atom": "O196", "bonds_angstrom": {"Al216": 1.667, "Al149": 1.711}, "bond_angles_degrees": [133.7], "iao_charge": -0.94, "iao_charge_in_the_clean_stack": -0.91}, {"atom": "O164", "bonds_angstrom": {"Al144": 1.683, "Al197": 1.743}, "bond_angles_degrees": [125.0], "iao_charge": -0.94, "iao_charge_in_the_clean_stack": -0.89}, {"atom": "Al177", "bonds_angstrom": {"O233": 1.768, "O139": 1.806, "O220": 1.85, "As6": 2.459}, "bond_angles_degrees": [97.0, 101.9, 106.9, 110.2, 117.2, 120.1], "iao_charge": 1.13, "iao_charge_in_the_clean_stack": 1.35}], "distances_across_the_defect_angstrom": {"Al247–Al144": 3.01, "Al218–Al247": 4.48, "Al218–Al144": 4.52}, "new_bonds_angstrom": {"As1–Al218": 2.46, "Ga4–O117": 2.18, "As6–Al177": 2.46, "H110–Al204": 1.9}, "broken_bonds_angstrom": {"Al127–O196": 2.79, "O164–Al177": 3.54}, "largest_move_of_a_host_atom_angstrom": {"within 5 Å": 1.42, "beyond": 1.07}, "included_correction_for_periodic_images_eV": 0.15, "near_atoms_angstrom": {"Al247": [0.28, -0.8, -1.81], "Al144": [-0.9, 1.78, -0.8], "O224": [-0.99, 0.47, -2.01], "O164": [0.75, 2.08, -0.69], "O169": [1.7, -1.37, -0.86], "O236": [-1.8, 1.85, 0.76], "O159": [-0.89, -2.15, -1.5], "O178": [0.73, -1.73, 2.11], "O220": [0.61, 1.42, 2.38], "Al218": [1.61, -0.16, 2.42], "O181": [-1.7, -0.24, 2.36], "O261": [2.76, 0.2, 1.08], "Al186": [-1.17, 1.43, 2.37], "Al253": [-1.0, -1.88, 2.34], "O151": [-1.96, -2.31, 0.96], "O130": [-3.29, -0.8, -0.54], "O190": [0.88, -0.51, -3.48], "Al197": [1.73, 2.77, -1.96], "O171": [-2.03, 3.02, -1.36], "Al177": [1.15, 3.17, 2.65], "O233": [2.68, 3.22, 1.76], "O139": [0.1, 4.47, 1.97], "O229": [4.79, -1.93, 0.45], "As1": [2.21, -0.14, 4.8], "O150": [-4.35, -3.2, 0.08], "Al216": [2.97, -5.2, 0.12], "O239": [-5.65, -1.71, -2.03], "As6": [2.06, 3.86, 4.83], "Al127": [5.87, -2.88, -0.66], "O196": [4.55, -5.0, 0.59], "O248": [-5.88, -4.44, -1.55], "Al149": [5.47, -5.53, 1.93]}}, "change of HSE06's formation energy in a cell of twice the area, eV": 0.15, "higher_forms_without_the_electronic_search": {"r²SCAN": [{"eV_higher": 0.16, "net_spin_moment_mu_B": 0, "new_bonds_angstrom": {"As1–Al218": 2.45, "Ga4–O117": 2.18, "As6–Al177": 2.46}, "broken_bonds_angstrom": {"Al127–O196": 2.71, "O164–Al177": 3.53}}, {"eV_higher": 0.56, "net_spin_moment_mu_B": 0, "new_bonds_angstrom": {"As1–Al218": 2.45}}]}}, {"charge": "+1", "formation_energy_eV": {"HSE06": 6.05, "HISS": 6.52, "r²SCAN": 6.47}, "in_HSE06": {"net_spin_moment_mu_B": 1, "atoms": [{"atom": "Al218", "bonds_angstrom": {"O261": 1.798, "O178": 1.803, "O116": 1.877, "As1": 2.465}, "bond_angles_degrees": [80.7, 91.1, 112.5, 113.7, 117.8, 127.8], "iao_charge": 1.14, "iao_charge_in_the_clean_stack": 1.34}, {"atom": "Al247", "bonds_angstrom": {"O169": 1.839, "O159": 1.853, "O224": 1.885, "O190": 1.897}, "bond_angles_degrees": [83.4, 98.7, 99.2, 99.4, 109.6, 159.4], "iao_charge": 1.13, "iao_charge_in_the_clean_stack": 1.34}, {"atom": "Al144", "bonds_angstrom": {"O224": 1.793, "O164": 1.818, "O236": 1.831, "O171": 1.85}, "bond_angles_degrees": [81.4, 95.6, 98.5, 111.3, 115.1, 133.4], "iao_charge": 1.16, "iao_charge_in_the_clean_stack": 1.32}, {"atom": "Al127", "bonds_angstrom": {"O229": 1.77, "O150": 1.791, "O239": 1.798, "O248": 1.801}, "bond_angles_degrees": [90.1, 103.1, 104.6, 110.7, 112.7, 135.1], "iao_charge": 1.34, "iao_charge_in_the_clean_stack": 1.31}, {"atom": "O196", "bonds_angstrom": {"Al216": 1.714, "Al149": 1.786, "Al162": 2.086}, "bond_angles_degrees": [96.0, 125.3, 133.5], "iao_charge": -0.9, "iao_charge_in_the_clean_stack": -0.91}, {"atom": "O220", "bonds_angstrom": {"Al186": 1.711, "Al177": 1.732}, "bond_angles_degrees": [111.8], "iao_charge": -0.94, "iao_charge_in_the_clean_stack": -0.9}], "distances_across_the_defect_angstrom": {"Al247–Al144": 2.75, "Al218–Al247": 4.28, "Al218–Al144": 4.77}, "new_bonds_angstrom": {"As1–Al218": 2.46, "Ga2–O207": 2.09, "As3–Al131": 2.65, "Ga4–O117": 2.19, "O116–Al218": 1.88, "Al162–O196": 2.09}, "broken_bonds_angstrom": {"Al127–O196": 2.99, "Al218–O220": 2.68}, "largest_move_of_a_host_atom_angstrom": {"within 5 Å": 1.47, "beyond": 0.95}, "hirshfeld_spins": {"Al247": 0.32, "Al144": 0.25, "O224": 0.1}, "hyperfine_couplings_MHz": [{"atom": "Al247", "isotope": "Al-27", "isotropic": 453.0, "principal_values": [429.8, 431.0, 498.2]}, {"atom": "Al144", "isotope": "Al-27", "isotropic": 260.6, "principal_values": [243.4, 244.1, 294.4]}, {"atom": "O224", "isotope": "O-17", "isotropic": -173.8, "principal_values": [-199.9, -161.8, -159.7]}, {"atom": "O169", "isotope": "O-17", "isotropic": -58.5, "principal_values": [-68.0, -54.0, -53.5]}], "localised_orbitals": [{"eV": -0.69, "spin": "up", "filling": 1.0, "share_on_the_near_atoms": 0.35, "largest_shares": {"Al247": 0.12, "Al144": 0.09, "O224": 0.04, "O164": 0.02}}, {"eV": -0.66, "spin": "up", "filling": 1.0, "share_on_the_near_atoms": 0.47, "largest_shares": {"Al247": 0.16, "Al144": 0.12, "O224": 0.06, "O164": 0.03}}], "included_correction_for_periodic_images_eV": 0.05, "near_atoms_angstrom": {"Al247": [0.19, -0.79, -1.56], "Al144": [-0.94, 1.54, -0.63], "O169": [1.69, -1.53, -0.79], "O224": [-1.04, 0.53, -2.11], "O220": [0.43, 1.37, 2.06], "O164": [0.59, 2.5, -0.46], "O236": [-2.01, 1.72, 0.84], "O159": [-0.96, -2.24, -1.44], "O178": [0.58, -1.92, 2.17], "Al186": [-1.25, 1.29, 2.41], "O261": [2.85, 0.08, 1.02], "O181": [-1.86, -0.35, 2.48], "Al218": [1.98, -0.8, 2.33], "Al177": [0.86, 2.87, 1.32], "Al253": [-1.12, -1.96, 2.41], "O151": [-2.07, -2.42, 1.04], "O190": [0.83, -0.62, -3.34], "O130": [-3.36, -0.91, -0.48], "O171": [-2.05, 2.88, -1.26], "O116": [2.91, -2.38, 1.93], "As1": [2.31, -0.02, 4.65], "O229": [4.97, -2.01, 0.47], "O150": [-4.31, -3.37, 0.12], "Al162": [4.64, -2.87, 2.04], "Al216": [2.93, -5.31, 0.22], "O239": [-5.65, -1.79, -2.03], "O196": [4.28, -4.67, 1.06], "Al127": [-5.86, -2.92, -0.65], "O248": [5.9, -4.55, -1.42], "Al149": [5.44, -5.64, 2.02]}}, "change of HSE06's formation energy in a cell of twice the area, eV": 0.12}, {"charge": "0", "formation_energy_eV": {"HSE06": 6.47, "HISS": 6.96, "r²SCAN": 6.77}, "in_HSE06": {"net_spin_moment_mu_B": 0, "atoms": [{"atom": "Al218", "bonds_angstrom": {"O261": 1.799, "O178": 1.862, "O220": 1.881, "Al247": 2.709}, "bond_angles_degrees": [98.1, 100.3, 102.6, 112.5, 117.7, 124.7], "iao_charge": 1.01, "iao_charge_in_the_clean_stack": 1.34}, {"atom": "Al247", "bonds_angstrom": {"O159": 1.844, "O224": 1.879, "O169": 1.906, "O190": 1.925, "Al218": 2.709}, "iao_charge": 1.04, "iao_charge_in_the_clean_stack": 1.34}, {"atom": "Al144", "bonds_angstrom": {"O224": 1.79, "O236": 1.837, "O164": 1.844, "O171": 1.877}, "bond_angles_degrees": [79.9, 94.0, 95.2, 110.1, 116.2, 133.7], "iao_charge": 1.14, "iao_charge_in_the_clean_stack": 1.32}], "distances_across_the_defect_angstrom": {"Al247–Al144": 2.69, "Al218–Al247": 2.71, "Al218–Al144": 2.97}, "new_bonds_angstrom": {"Al218–Al247": 2.71}, "largest_move_of_a_host_atom_angstrom": {"within 5 Å": 0.41, "beyond": 0.06}, "included_correction_for_periodic_images_eV": 0.0, "near_atoms_angstrom": {"Al218": [0.97, -0.2, 0.99], "Al247": [0.21, -0.8, -1.54], "Al144": [-0.84, 1.5, -0.62], "O224": [-1.01, 0.52, -2.11], "O220": [0.48, 1.36, 1.92], "O169": [1.81, -1.59, -0.86], "O178": [0.67, -1.84, 1.82], "O164": [0.67, 2.55, -0.5], "O236": [-1.91, 1.76, 0.85], "O159": [-0.91, -2.26, -1.47], "O261": [2.72, 0.16, 0.8], "O181": [-1.71, -0.35, 2.41], "Al186": [-1.22, 1.34, 2.44], "Al253": [-1.0, -1.98, 2.35], "O151": [-2.04, -2.44, 1.01], "Al177": [0.94, 2.96, 1.25], "O130": [-3.3, -0.93, -0.51], "O190": [0.88, -0.6, -3.34], "O171": [-1.95, 2.88, -1.26]}}, "change of HSE06's formation energy in a cell of twice the area, eV": 0.0, "higher_forms_without_the_electronic_search": {"r²SCAN": [{"eV_higher": 0.27, "net_spin_moment_mu_B": 0, "new_bonds_angstrom": {"As1–Al218": 2.51}}, {"eV_higher": 0.44, "net_spin_moment_mu_B": 0, "new_bonds_angstrom": {"As1–Al218": 2.47, "Ga2–O207": 2.09, "As3–Al131": 2.66, "Ga4–O117": 2.17, "O116–Al218": 1.89, "Al162–O196": 2.1}, "broken_bonds_angstrom": {"Al127–O196": 2.97, "Al218–O220": 2.68}}]}}], "to_add_to_HSE06's_formation_energies_eV": {"with O from amorphous Al₂O₃ that is in equilibrium with the element Al": -5.0}, "agreement_of_the_functionals": {"formation_energies_of_one_sign": "3 of 3"}, "run_times": ["r²SCAN relaxation in our DFT code, 11 runs (261 to 262 atoms): 150 to 778 s each on 16 vCPUs (AMD EPYC, Intel Xeon, Intel Xeon Platinum 8488C).", "search of the defect's forms with the learned potential PET-MAD, 2 runs (261 atoms): 365 to 474 s each on 16 vCPUs (AMD EPYC).", "r²SCAN single point with a search for lower states in our DFT code, 3 runs (261 to 262 atoms): 126 to 175 s each on 32 vCPUs (AMD EPYC).", "r²SCAN rough single points on the proposed forms in our DFT code, 6 runs (261 atoms): 168 to 404 s each on 16 vCPUs (AMD EPYC, Intel Xeon, Intel Xeon 6975P-C).", "r²SCAN relaxation in our DFT code (261 atoms): 708 s on 32 vCPUs (Intel Xeon).", "relaxations with a learned potential, and not DFT, 6 runs (261 atoms): 10 to 16 s each on one shared H100.", "r²SCAN single point with a search for lower states in our DFT code, 2 runs (261 atoms): 16 s each on one H100.", "r²SCAN relaxation in our DFT code, 5 runs (261 to 262 atoms): 17 to 41 s each on one H100.", "HSE06 relaxation in our DFT code, 2 runs (262 to 524 atoms): 30 to 64 s each on one H200.", "HSE06 single point with a search for lower states in our DFT code (262 atoms): 59 s on one H200.", "HSE06 relaxation in our DFT code, 6 runs (261 to 523 atoms): 37 to 143 s each on one H100.", "HSE06 relaxation in our DFT code, 2 runs (261 atoms): 353 to 1,121 s each on 32 vCPUs (AMD EPYC, Intel Xeon).", "HSE06 single point with a search for lower states in our DFT code, 3 runs (261 atoms): 54 to 59 s each on one H100.", "HISS single point with a search for lower states in our DFT code, 4 runs (261 to 262 atoms): 70 to 85 s each on one H100.", "TASK single point with a search for lower states in our DFT code, 3 runs (261 atoms): 15 to 20 s each on one H100.", "TASK single point with a search for lower states in our DFT code (262 atoms): 118 s on 32 vCPUs (AMD EPYC)."]}